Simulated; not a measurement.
{"formula": "Ba3PtZn3", "space_group": "C2/m", "property": "Bader charges", "method": {"name": "r²SCAN, with Bader's analysis of the density", "program": "our DFT code", "known_error": "In our tests on over 100 crystals, our DFT code's and VASP's mean charges of an element differed by 0.01 e in the median, and by about 0.3 e at most, in perchlorates, where our DFT code's match a calculation with all the electrons."}, "notes": ["Sites are numbered by element in the order of the structure's list, and are given only where an element's atoms differ by 0.05 e or more.", "A Bader charge is not an oxidation state: in a salt it's usually smaller, and in an alloy it also counts how the atoms share the space.", "Our own script averages the atoms' charges, and gives any maximum of the density on a bond between two like atoms of a non-metal or metalloid to those atoms.", "Electrons between the atoms, as in an electride, count as an atom's unless the density has a maximum there.", "The values leave out spin–orbit coupling."], "structure": {"cell": {"a": 12.038, "b": 4.5, "c": 16.56, "beta": 107.54}, "sites": [["Ba", "4i", 0.0176, 0, 0.3933], ["Ba", "4i", 0.1056, 0, 0.9201], ["Ba", "4i", 0.248, 0, 0.2441], ["Pt", "4i", 0.2786, 0, 0.6141], ["Zn", "4i", 0.306, 0, 0.4619], ["Zn", "4i", 0.4043, 0, 0.9175], ["Zn", "4i", 0.4496, 0, 0.7588]], "relaxed_in": "r²SCAN", "starting_structure": "a calculated one from the Alexandria database"}, "values": {"mean_charges_e": {"Ba": 1.08, "Pt": -1.44, "Zn": -0.6}, "charges_of_unlike_sites_e": {"Ba1": 1.16, "Ba2": 0.99, "Ba3": 1.07, "Zn1": -0.05, "Zn2": -1.0, "Zn3": -0.73}, "mean_basin_volumes_Å3": {"Ba": 31.9, "Pt": 30.6, "Zn": 29.2}}, "ground_state": {"method": "r²SCAN", "program": "our DFT code", "energy_above_hull_meV_per_atom": 46, "magnetic_order": "none"}, "run_times": {"this_property": ["Our DFT code, r²SCAN single point with Bader charges (14 atoms, 225 k-points): 29 s on 16 vCPUs (AMD EPYC)."]}}